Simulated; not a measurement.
{"material": "amorphous P₁₄Se₈₆", "nominal_atomic_percent": {"P": 14.0, "Se": 86.0}, "how_its_cells_were_made": "A learned potential (a NEP) cooled 6 melts of about 100 atoms (starting temperature 1200 K) at 0.7 K/ps, under 0.3 GPa, and another, PET-MAD, annealed them. VASP, in r²SCAN+rVV10 without spin, then relaxed each glass's atoms and volume at 0 K. The melts were cooled under a load, which was chosen to bring six trial glasses near their measured densities. So fast a quench leaves more disorder than a real glass has, and the composition may really crystallise or unmix.", "cell": "Number 6 of 6. One cell's values scatter about the glass's.", "atoms_in_the_cell": {"P": 14, "Se": 86}, "structure": {"method": "A learned potential's quench, last relaxed in r²SCAN+rVV10 by our DFT code.", "cubic_cell_side_angstrom": 14.497, "positions_angstrom": {"P": [[12.94, 9.56, 4.04], [13.46, 6.04, 11.81], [1.34, 9.44, 10.79], [0.1, 1.74, 8.4], [8.66, 1.95, 8.45], [5.88, 7.07, 3.19], [12.06, 3.16, 10.55], [4.34, 10.31, 2.06], [3.13, 14.26, 9.66], [12.07, 4.59, 4.75], [4.08, 8.1, 6.01], [12.34, 6.6, 5.69], [6.2, 12.84, 1.94], [2.13, 8.96, 14.25]], "Se": [[10.86, 0.02, 9.79], [9.8, 6.3, 14.18], [3.23, 9.99, 5.82], [13.88, 0.37, 3.18], [11.77, 11.52, 3.71], [1.22, 0.72, 14.1], [10.62, 0.17, 1.81], [11.55, 6.55, 7.81], [9.59, 11.74, 11.32], [12.93, 0.93, 5.24], [8.56, 0.56, 10.26], [2.5, 14.11, 1.35], [8.38, 13.9, 6.46], [9.35, 7.31, 7.65], [8.6, 4.47, 2.86], [6.36, 7.9, 6.39], [13.12, 12.4, 0.34], [3.87, 8.73, 12.82], [0.94, 11.46, 9.78], [13.98, 14.24, 8.79], [0.17, 6.28, 9.89], [10.22, 4.43, 10.96], [12.61, 5.36, 2.7], [0.42, 9.77, 12.88], [8.84, 7.47, 12.37], [6.85, 8.79, 4.28], [1.49, 12.81, 5.05], [6.5, 2.19, 7.8], [12.48, 1.58, 1.72], [3.62, 6.61, 11.68], [0.43, 4.97, 2.88], [13.65, 3.78, 12.03], [7.12, 11.83, 6.49], [14.45, 6.72, 5.87], [1.79, 4.64, 13.92], [0.38, 6.48, 13.6], [2.78, 3.45, 8.04], [9.96, 3.81, 4.71], [6.52, 10.64, 1.34], [9.57, 9.58, 8.28], [4.81, 0.23, 11.1], [3.08, 11.0, 0.24], [10.99, 13.29, 14.4], [13.99, 9.88, 6.07], [7.35, 3.12, 12.92], [11.19, 10.18, 12.02], [6.37, 4.55, 0.03], [7.67, 14.09, 13.63], [6.48, 11.25, 10.02], [9.83, 10.5, 2.82], [5.91, 6.25, 11.61], [4.39, 12.33, 3.22], [0.13, 13.32, 13.28], [5.5, 13.94, 0.03], [2.97, 1.26, 2.98], [11.39, 7.86, 0.52], [5.16, 9.35, 9.68], [8.71, 4.17, 9.16], [6.96, 1.04, 5.69], [4.13, 13.16, 7.9], [4.44, 5.06, 7.88], [2.53, 3.24, 10.44], [4.6, 2.69, 11.2], [14.16, 8.99, 2.44], [2.54, 12.64, 11.14], [6.58, 5.02, 3.9], [10.63, 8.13, 11.01], [8.56, 1.67, 14.32], [0.71, 3.42, 1.15], [5.09, 2.07, 2.59], [10.37, 9.96, 0.6], [2.76, 14.29, 6.33], [7.44, 11.16, 12.17], [3.17, 7.08, 7.79], [13.89, 12.22, 6.07], [14.08, 8.54, 9.62], [3.81, 6.76, 4.14], [12.63, 3.15, 8.42], [5.78, 7.49, 1.12], [4.39, 3.7, 0.93], [9.15, 10.69, 6.23], [11.14, 8.17, 4.56], [6.55, 7.46, 9.6], [0.09, 2.35, 6.12], [7.73, 13.77, 3.02], [11.87, 1.14, 11.55]]}}, "density": {"method": "The volume that VASP's r²SCAN+rVV10 gave after the learned potential's quench.", "known_error": "It was about 4% under the measured density in 32 chalcogenide glasses and films.", "g_per_cm3": 3.94}, "thermal_conductivity": {"method": "Calculated by the harmonic theory of Allen and Feldman, in r²SCAN+rVV10 without spin, by our plane-wave PAW DFT code. That relaxed the cell's atoms again at its volume, to 0.003 eV/Å, and found its force constants by perturbation theory, at 300 eV and Γ. They were interpolated to 4×4×4 wavevectors, with the long-ranged forces of the Born charges. A mode's diffusivity sums its couplings to the others by the heat flux, and we gave that sum's delta function a Gaussian's standard deviation of 0.37 meV, which is four spacings of the lower half of the modes. The modes have Bose–Einstein statistics, and the structure is frozen at every temperature. Anharmonicity, the long free paths of sound waves, any electrons' heat and a film's interfaces are left out.", "known_error": "It usually reads low, and it failed its check on changes. For about 35 chalcogenide glasses and films at room temperature, it gave a median of about 0.75 of the measured value, and 0.6 to 1.15 for eight in ten. Most bulk selenides read about 0.7, as did Ge₂Sb₂Te₅, the best-measured film, while one laboratory's films and two Te-rich glasses mostly read high. It followed the changes among bulk Ge–Ga–Se glasses, but among like tellurides it did worse than assuming none. Other temperatures are unchecked, and many such glasses soften or crystallise below 600 K.", "at_300_k_w_per_m_k": 0.13, "along_x_y_and_z_at_300_k_w_per_m_k": [0.112, 0.148, 0.129], "by_temperature_w_per_m_k": {"100 K": 0.121, "150 K": 0.126, "200 K": 0.128, "250 K": 0.129, "300 K": 0.13, "400 K": 0.13, "500 K": 0.131, "600 K": 0.131}}, "dielectric_response": {"method": "Perturbation theory in r²SCAN+rVV10 by our DFT code, on one shifted k-point, with the ions' part from the harmonic modes at Γ. One soft mode can dominate that part in a cell.", "known_error": "These weren't checked against measurements, and defect levels in a quenched cell's gap can inflate them. In 99 chalcogenide cells the electronic constant was a median 6% above that of a method in VASP, and the static one 9%.", "electronic_dielectric_constant": 7.09, "static_dielectric_constant": 8.88, "mean_born_charges_e": {"P": 1.66, "Se": -0.27}}, "run_times": ["r²SCAN+rVV10 relaxation, perturbation theory with a field and Allen–Feldman sums in our DFT code (100 atoms): 1,154 s on 16 vCPUs (Intel Xeon)."]}